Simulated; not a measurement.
{"layers_of": "CN", "formula": "CN", "series": "Only the coverage changes.", "face": "Mo(110)", "about": "Part of a network of reactions for the thermal atomic layer deposition of Mo on itself. The slab was cut from the crystal at rev-vdW-DF2's lattice (a = 3.149 Å), and is 6.7 Å thick, with its lowest 50% of atoms held. In rev-vdW-DF2's tests of this slab with Cl, CO and an adatom, a finer k-mesh than the energies' moved an energy of adsorption by up to 0.03 eV (1.5%), a wider cell (where the site was the same) by 0.02 eV (0.8%), and more held layers by 0.02 eV (0.9%), where the percentages are of those energies' mean size. ", "method": "Plane-wave PAW DFT in our DFT code. rev-vdW-DF2 made the structures and vibrations, from starts that learned potentials proposed, and r²SCAN+rVV10, optB88-vdW and RPBE are single points on those structures. optB88-vdW is close kin to rev-vdW-DF2, so their agreement shows little. RPBE has no dispersion, so it binds large fragments too weakly, to the slab and to each other. A star marks what is adsorbed. Energies are electronic, with no zero-point energy unless they say so. PET-MAD ran with D3 dispersion. The slab is Mo64, with its lowest 32 atoms held, in a cell of 1.12 nm² by 22.5 Å, with a dipole correction. Its k-mesh is 2×2 shifted for structures and 3×3 for energies, which are extrapolated from a Gaussian smearing of 0.2 eV. Each energy had a search for lower electronic states. rev-vdW-DF2's also tested for a magnet, and the other methods have spin only where it found one. Each layer is the lowest that was found with every copy whole and touching the slab, and with no atom of the slab over about 1.8 Å from its site. It has to repeat with the cell, so an order that doesn't fit is missed. Copies may not come within bonding distance, of about 1.25 single bonds, except by metal, Si or B atoms, or as bare P. Nothing here tests a layer against breaking up, or against a compound of the film.", "known_errors": ["Against 9 binding energies of H, O and small molecules on Ru, Rh and Ir, derived from measurements, the mean absolute error was 0.33 eV (29% of the mean size) in rev-vdW-DF2, 0.49 (43%) in r²SCAN+rVV10, 0.33 (29%) in optB88-vdW and 0.29 (25%) in RPBE. In rev-vdW-DF2, all of them were too strong. RPBE's error is mostly that of NH₃ and two alkanes, which it binds too weakly or not at all. In rev-vdW-DF2, 7 differences between them of over 0.2 eV (0.61 on average) were 25% off, and 100% had the right sign. So rev-vdW-DF2 missed our pass mark (0.2 eV and 25%, with differences under 50% off and 85% right in sign). Trends between faces are barely tested. No measured case had a halogen, a precursor or a large ligand, or was on Mo or a compound.", "Against the 7 densest layers seen in vacuum on Ru and Rh, the mean absolute error was 0.10 of a layer (17% of the mean size) in rev-vdW-DF2, 0.14 (23%) in r²SCAN+rVV10, 0.10 (17%) in optB88-vdW and 0.08 (14%) in RPBE. Ours end where one more molecule binds by under 30 kT, partly at assumed temperatures, and Cl's and Br's were 56% and 31% too dense in rev-vdW-DF2, though slow sticking may limit the measured ones. Against 2 measured falls of binding with coverage on Ru, the mean absolute error was 0.18 eV (41% of the mean size) in rev-vdW-DF2, 0.15 (34%) in r²SCAN+rVV10, 0.18 (40%) in optB88-vdW and 0.07 (16%) in RPBE. So rev-vdW-DF2 met our pass mark (20% in the layers, and 0.2 eV and 50% in the falls). No measured case was of a large ligand, or on Mo or a compound.", "For 42 random fragments and faces, a search twice as long from another seed differed by 0.010 eV a copy on average over 216 counts (4% of their mean change with coverage), and 0.24 at worst, where no atom of the slab had moved by over 0.8 Å. Where one had, it was 0.037 eV a copy on average over 69 counts (11% of their mean change with coverage), and 0.23 at worst.", "In 54 random cases with no spin in the narrower cells, VASP's r²SCAN+rVV10 gave the changes in a copy's mean energy with coverage within 0.011 eV of this program's on average (2.4% of their mean size), and 0.05 eV at worst."], "search": "At each count the learned potential PET-MAD began 64 to 96 relaxations, of ordered and random arrangements and of changes to the lowest. Another learned potential also ranked the lowest, with short anneals. DFT relaxed up to 4 of each count, and a lower one may exist.", "reaction": "CH4(g) + NH3(g) → CN* + 3.5 H2(g)", "how_to_read": "A further copy's energy is the mean for those added since the row before. Structures have z from the clean slab's highest atom. Only the last listed copy vibrates, with everything else still, and it needn't be a typical one.", "clean_face_in_rev-vdW-DF2": {"sides_Å": [[10.91, 0.0], [-3.64, 10.28]], "repeats_of_its_smallest_cell": 16, "work_function_eV": 4.84, "highest_atoms_Å": "Mo 0.00 0.00 -2.14; Mo -0.91 2.57 -2.14; Mo -1.82 5.14 -2.14; Mo -2.73 7.71 -2.14; Mo 2.73 0.00 -2.14; Mo 1.82 2.57 -2.14; Mo 0.91 5.14 -2.14; Mo 0.00 7.71 -2.14; Mo 5.45 0.00 -2.14; Mo 4.54 2.57 -2.14; Mo 3.64 5.14 -2.14; Mo 2.73 7.71 -2.14; Mo 8.18 0.00 -2.14; Mo 7.27 2.57 -2.14; Mo 6.36 5.14 -2.14; Mo 5.45 7.71 -2.14; Mo 0.91 1.28 0.00; Mo 0.00 3.86 0.00; Mo -0.91 6.43 0.00; Mo -1.82 9.00 0.00; Mo 3.64 1.29 0.00; Mo 2.73 3.86 0.00; Mo 1.82 6.43 0.00; Mo 0.91 9.00 0.00; Mo 6.36 1.29 0.00; Mo 5.45 3.86 0.00; Mo 4.54 6.43 0.00; Mo 3.64 9.00 0.00; Mo 9.09 1.29 0.00; Mo 8.18 3.86 0.00; Mo 7.27 6.43 0.00; Mo 6.36 9.00 0.00"}, "layers": [{"copies": 1, "per_nm²": 0.9, "each_further_copy_eV": {"rev-vdW-DF2": 0.44, "r²SCAN+rVV10": 0.56, "optB88-vdW": 0.43, "RPBE": 1.12, "range": "0.69 eV, 108% of their mean size (0.13 eV without RPBE)", "signs": "agree"}, "in_rev-vdW-DF2": {"copies_by_their_bonds": {"C to 3 Mo; N to 3 Mo": 1}, "bonds_to_the_slab_Å": {"C–Mo": "2.06 to 2.22", "N–Mo": "2.08 to 2.26"}, "mean_bader_charge_e": -1.36, "work_function_eV": 4.91, "largest_move_of_a_slab_atom_Å": 0.14, "the_last_copy's_wavenumbers_cm-1": "320 365 377 447 477 1319", "structure_Å": "C 0.39 5.51 1.34; N 1.45 4.76 1.39"}}, {"copies": 2, "per_nm²": 1.8, "each_further_copy_eV": {"rev-vdW-DF2": 0.3, "r²SCAN+rVV10": 0.38, "optB88-vdW": 0.29, "RPBE": 0.99, "range": "0.70 eV, 143% of their mean size (0.09 eV without RPBE)", "signs": "agree"}, "mean_of_all_copies_eV": {"rev-vdW-DF2": 0.37, "r²SCAN+rVV10": 0.47, "optB88-vdW": 0.36, "RPBE": 1.06}, "in_rev-vdW-DF2": {"copies_by_their_bonds": {"C to 3 Mo; N to 3 Mo": 2}, "bonds_to_the_slab_Å": {"C–Mo": "2.04 to 2.23", "N–Mo": "2.07 to 2.27"}, "to_the_nearest_other_copy_Å": "6.30", "mean_bader_charge_e": -1.37, "work_function_eV": 4.96, "largest_move_of_a_slab_atom_Å": 0.14, "the_last_copy's_wavenumbers_cm-1": "318 373 391 445 481 1328", "structure_Å": "C 0.38 5.52 1.33; N 1.44 4.77 1.37; C 4.02 10.66 1.33; N 5.08 9.91 1.37"}}, {"copies": 3, "per_nm²": 2.7, "each_further_copy_eV": {"rev-vdW-DF2": 0.61, "r²SCAN+rVV10": 0.7, "optB88-vdW": 0.61, "RPBE": 1.27, "range": "0.66 eV, 83% of their mean size (0.09 eV without RPBE)", "signs": "agree"}, "mean_of_all_copies_eV": {"rev-vdW-DF2": 0.45, "r²SCAN+rVV10": 0.55, "optB88-vdW": 0.44, "RPBE": 1.13}, "in_rev-vdW-DF2": {"copies_by_their_bonds": {"C to 3 Mo; N to 3 Mo": 3}, "bonds_to_the_slab_Å": {"C–Mo": "2.05 to 2.23", "N–Mo": "2.08 to 2.28"}, "to_the_nearest_other_copy_Å": "4.46", "mean_bader_charge_e": -1.33, "work_function_eV": 5.0, "largest_move_of_a_slab_atom_Å": 0.13, "the_last_copy's_wavenumbers_cm-1": "314 369 384 442 476 1344", "structure_Å": "C -1.44 10.66 1.36; N -0.39 9.90 1.40; C 4.03 10.65 1.41; N 5.08 9.91 1.47; C 5.84 5.51 1.36; N 6.90 4.78 1.40"}}, {"copies": 4, "per_nm²": 3.6, "each_further_copy_eV": {"rev-vdW-DF2": 0.52, "r²SCAN+rVV10": 0.62, "optB88-vdW": 0.53, "RPBE": 1.21, "range": "0.69 eV, 96% of their mean size (0.10 eV without RPBE)", "signs": "agree"}, "mean_of_all_copies_eV": {"rev-vdW-DF2": 0.47, "r²SCAN+rVV10": 0.57, "optB88-vdW": 0.47, "RPBE": 1.15}, "in_rev-vdW-DF2": {"copies_by_their_bonds": {"C to 3 Mo; N to 3 Mo": 4}, "bonds_to_the_slab_Å": {"C–Mo": "2.06 to 2.23", "N–Mo": "2.09 to 2.28"}, "to_the_nearest_other_copy_Å": "4.44", "mean_bader_charge_e": -1.31, "work_function_eV": 5.04, "largest_move_of_a_slab_atom_Å": 0.11, "the_last_copy's_wavenumbers_cm-1": "305 364 378 442 471 1365", "structure_Å": "C -2.33 5.51 1.38; N -1.28 4.77 1.44; C 4.15 4.77 1.38; N 3.10 5.51 1.44; C -0.51 0.37 1.38; N 0.54 -0.37 1.44; C 5.97 -0.37 1.38; N 4.92 0.37 1.44"}}, {"copies": 5, "per_nm²": 4.5, "each_further_copy_eV": {"rev-vdW-DF2": 0.96, "r²SCAN+rVV10": 1.09, "optB88-vdW": 0.97, "RPBE": 1.71, "range": "0.75 eV, 63% of their mean size (0.13 eV without RPBE)", "signs": "agree"}, "mean_of_all_copies_eV": {"rev-vdW-DF2": 0.56, "r²SCAN+rVV10": 0.67, "optB88-vdW": 0.57, "RPBE": 1.26}, "in_rev-vdW-DF2": {"copies_by_their_bonds": {"C to 3 Mo; N to 3 Mo": 5}, "bonds_to_the_slab_Å": {"C–Mo": "2.02 to 2.27", "N–Mo": "2.07 to 2.31"}, "to_the_nearest_other_copy_Å": "3.18 to 3.33", "mean_bader_charge_e": -1.26, "work_function_eV": 5.12, "largest_move_of_a_slab_atom_Å": 0.33, "the_last_copy's_wavenumbers_cm-1": "321 368 393 444 478 1393", "structure_Å": "C 6.78 4.85 1.42; N 5.73 5.59 1.47; C -1.30 10.56 1.45; N -0.26 9.82 1.47; C 0.39 5.54 1.37; N 1.45 4.81 1.42; C -0.38 2.20 1.50; N -1.42 2.94 1.57; C 4.00 10.64 1.37; N 5.04 9.89 1.42"}}, {"copies": 6, "per_nm²": 5.3, "each_further_copy_eV": {"rev-vdW-DF2": 1.04, "r²SCAN+rVV10": 1.18, "optB88-vdW": 1.07, "RPBE": 1.8, "range": "0.76 eV, 60% of their mean size (0.14 eV without RPBE)", "signs": "agree"}, "mean_of_all_copies_eV": {"rev-vdW-DF2": 0.64, "r²SCAN+rVV10": 0.76, "optB88-vdW": 0.65, "RPBE": 1.35}, "in_rev-vdW-DF2": {"copies_by_their_bonds": {"C to 3 Mo; N to 3 Mo": 6}, "bonds_to_the_slab_Å": {"C–Mo": "2.03 to 2.26", "N–Mo": "2.07 to 2.35"}, "to_the_nearest_other_copy_Å": "3.18 to 3.20", "mean_bader_charge_e": -1.22, "work_function_eV": 5.18, "largest_move_of_a_slab_atom_Å": 0.29, "the_last_copy's_wavenumbers_cm-1": "322 366 422 458 470 1453", "structure_Å": "C -2.20 5.46 1.44; N -1.15 4.74 1.46; C 4.05 4.80 1.42; N 3.01 5.53 1.44; C 5.99 7.34 1.51; N 4.93 8.06 1.57; C -0.39 0.32 1.44; N 0.66 -0.41 1.46; C 5.87 -0.34 1.42; N 4.83 0.39 1.44; C 7.80 2.20 1.51; N 6.75 2.92 1.57"}}, {"copies": 7, "per_nm²": 6.2, "each_further_copy_eV": {"rev-vdW-DF2": 1.24, "r²SCAN+rVV10": 1.38, "optB88-vdW": 1.26, "RPBE": 2.02, "range": "0.78 eV, 53% of their mean size (0.14 eV without RPBE)", "signs": "agree"}, "mean_of_all_copies_eV": {"rev-vdW-DF2": 0.73, "r²SCAN+rVV10": 0.85, "optB88-vdW": 0.74, "RPBE": 1.45}, "in_rev-vdW-DF2": {"copies_by_their_bonds": {"C to 3 Mo; N to 3 Mo": 7}, "bonds_to_the_slab_Å": {"C–Mo": "2.02 to 2.27", "N–Mo": "2.08 to 2.33"}, "to_the_nearest_other_copy_Å": "3.13 to 3.19", "mean_bader_charge_e": -1.19, "work_function_eV": 5.29, "largest_move_of_a_slab_atom_Å": 0.26, "the_last_copy's_wavenumbers_cm-1": "322 358 414 466 472 1451", "structure_Å": "C -0.43 0.31 1.44; N 0.61 -0.43 1.45; C 1.30 10.60 1.45; N 2.33 9.87 1.52; C 8.62 5.52 1.45; N 9.65 4.79 1.52; C 3.02 5.57 1.41; N 4.07 4.84 1.49; C 5.96 7.35 1.45; N 4.91 8.07 1.51; C 2.33 2.22 1.45; N 1.30 2.96 1.51; C 7.78 2.21 1.51; N 6.74 2.95 1.58"}}, {"copies": 8, "per_nm²": 7.1, "each_further_copy_eV": {"rev-vdW-DF2": 1.21, "r²SCAN+rVV10": 1.35, "optB88-vdW": 1.24, "RPBE": 2.0, "range": "0.79 eV, 54% of their mean size (0.14 eV without RPBE)", "signs": "agree"}, "mean_of_all_copies_eV": {"rev-vdW-DF2": 0.79, "r²SCAN+rVV10": 0.91, "optB88-vdW": 0.8, "RPBE": 1.52}, "in_rev-vdW-DF2": {"copies_by_their_bonds": {"C to 3 Mo; N to 3 Mo": 8}, "bonds_to_the_slab_Å": {"C–Mo": "2.03 to 2.24", "N–Mo": "2.10 to 2.29"}, "to_the_nearest_other_copy_Å": "3.15", "mean_bader_charge_e": -1.16, "work_function_eV": 5.31, "largest_move_of_a_slab_atom_Å": 0.22, "the_last_copy's_wavenumbers_cm-1": "322 359 422 469 472 1477", "structure_Å": "C -0.51 0.36 1.46; N 0.53 -0.38 1.52; C 1.31 10.64 1.46; N 2.35 9.91 1.52; C 8.58 5.50 1.46; N 9.62 4.77 1.52; C 3.13 5.50 1.46; N 4.16 4.77 1.52; C 5.96 7.35 1.46; N 4.92 8.09 1.52; C 0.50 7.35 1.46; N -0.53 8.09 1.52; C 2.32 2.21 1.46; N 1.29 2.94 1.52; C 7.78 2.21 1.46; N 6.74 2.94 1.52"}}, {"copies": 9, "per_nm²": 8.0, "mean_of_all_copies_eV": {"rev-vdW-DF2": 1.16, "r²SCAN+rVV10": 1.32, "optB88-vdW": 1.15, "RPBE": 1.86}, "in_rev-vdW-DF2": {"copies_by_their_bonds": {"C to 3 Mo; N to 3 Mo": 8, "C to 1 Mo": 1}, "bonds_to_the_slab_Å": {"C–Mo": "1.99 to 2.27", "N–Mo": "2.06 to 2.33"}, "to_the_nearest_other_copy_Å": "2.47 to 3.10", "mean_bader_charge_e": -1.06, "work_function_eV": 6.23, "largest_move_of_a_slab_atom_Å": 0.85, "the_last_copy_is_bonded": "C to 1 Mo", "the_last_copy's_wavenumbers_cm-1": "105 107 337 373 391 2103", "structure_Å": "C -4.12 10.65 1.40; N -3.10 9.91 1.49; C 1.45 10.47 1.60; N 2.51 9.78 1.58; C 8.56 5.51 1.46; N 9.59 4.79 1.55; C 3.10 5.54 1.44; N 4.14 4.83 1.48; C 5.98 7.34 1.46; N 4.95 8.07 1.55; C 0.51 7.38 1.40; N -0.53 8.09 1.49; C 2.12 2.28 1.60; N 1.12 3.05 1.58; C 7.82 2.20 1.44; N 6.81 2.95 1.48; C 4.36 2.31 2.64; N 4.64 2.70 3.71"}}], "denser_layers": "The search stopped once further copies bound over 3.5 eV more weakly than a lone one on PET-MAD. Beyond 8 in the cell further copies bind over 3.5 eV more weakly than a lone one in rev-vdW-DF2, so those rows are forced packings. A real layer may saturate well before that, or take up more by rebuilding the face further.", "whether_the_methods_agree_on_further_copies": {"margin_eV": 0.05, "on_each_member's_sign": {"agree": 8, "disagree": 0}, "on_each_pair's_order": {"agree": 27, "disagree": 0, "too_close_to_tell": 1}}, "doubts": ["Some of these results are doubtful; see the notes after them."], "notes_on_the_results": {"doubts": ["With 9 in the cell, atoms of the slab move by up to 0.8 Å, which the listed structures don't show. So those energies include a lifting of atoms or a rebuilding of the face, which wasn't searched for itself. They can lie several eV a cell above the lowest, so no further copy's energy is listed between such a row and the next."]}, "run_times": ["a search for a fragment's layers with the learned potential PET-MAD (82 atoms): 533 s on 16 vCPUs (AMD EPYC).", "anneals by molecular dynamics, and relaxations with a learned potential, and not DFT, 9 runs (66 to 82 atoms): 70 to 186 s each on one shared H100.", "relaxations with a learned potential, and not DFT, 9 runs (66 to 82 atoms): 1 s each on one shared H100.", "rev-vdW-DF2 relaxation of a slab in our DFT code, 36 runs (64 to 82 atoms): 29 to 120 s each on 16 vCPUs (AMD EPYC).", "rev-vdW-DF2 single point on a slab in our DFT code, with a search for lower electronic states, 11 runs (64 to 82 atoms): 19 to 352 s each on 16 vCPUs (AMD EPYC).", "r²SCAN+rVV10 single point on a slab in our DFT code, with a search for lower electronic states, 10 runs (64 to 82 atoms): 106 to 158 s each on 16 vCPUs (AMD EPYC).", "optB88-vdW single point on a slab in our DFT code, with a search for lower electronic states, 10 runs (64 to 82 atoms): 35 to 76 s each on 16 vCPUs (AMD EPYC).", "RPBE single point on a slab in our DFT code, with a search for lower electronic states, 10 runs (64 to 82 atoms): 30 to 51 s each on 16 vCPUs (AMD EPYC).", "rev-vdW-DF2 force constants of an adsorbate by finite differences in our DFT code, 9 runs (66 to 82 atoms): 124 to 203 s each on 16 vCPUs (AMD EPYC)."]}